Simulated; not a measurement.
{"formula": "C6H6O4", "space_group": "P2_1/m", "property": "orbital make-up of the electronic states", "method": {"name": "r²SCAN+rVV10, with Löwdin's projections of the states", "program": "our DFT code", "known_error": "In our tests on 61 crystals, our DFT code and VASP agreed within 0.05 eV on a centre and 1 point on a share nine times in ten, but another choice of orbitals often changes a share by 10 to 60% of itself, and typically moves a centre by 0.1 eV, or by 0.3 for an early metal's d and 0.7 for a metal's p."}, "notes": ["Our DFT code projects the states on free atoms' orbitals, made orthogonal by Löwdin's method, and our own script averages over energy, so counts and shares are approximate.", "A shell's centre is the mean energy of the middle 80% of its filled states, over all its element's atoms, and its marks are the means around their 10% and 90% points. Its count includes its share of the bonds, so a formally empty shell has one too.", "What a shell has below the lowest energy that is counted, as in the 2s bands of N, O and F, is left out, so its count can be short.", "Energies are from the valence-band top, and states are counted down to −12 eV. A shell may have gaps between its marks, so its centre is a mean and needn't be a level. Weight in a distant band can pull a mark far out, and the centre too.", "The shares of the highest filled and the lowest empty state are means over any states that are degenerate with them. Those within 0.3 eV can differ, since a flatter band nearby can outweigh that state.", "The rest of the states lies in shells that aren't named, such as most elements' outer s, or in no orbital, as between the atoms.", "The remaining notes are on the crystal's structure and ground state.", "In a crystal of molecules, the gap in r²SCAN+rVV10 was typically 35 to 45% narrower than by G₀W₀ in our tests."], "caution": "The crystal's structure or ground state is in some doubt; see the notes after the results.", "values": {"filled_shells": {"C 2p": {"electrons_per_atom": 2.6, "centre_eV": -4.06, "lower_mark_eV": -8.8, "upper_mark_eV": -1.0}, "H 1s": {"electrons_per_atom": 0.8, "centre_eV": -4.51, "lower_mark_eV": -10.0, "upper_mark_eV": -1.1}, "O 2p": {"electrons_per_atom": 4.3, "centre_eV": -3.7, "lower_mark_eV": -7.9, "upper_mark_eV": -0.6}}, "shares_within_0.3_eV_of_the_valence_band_top_percent": {"O 2p": 73, "C 2p": 18, "H 1s": 5, "the rest": 3}, "shares_within_0.3_eV_of_the_conduction_band_bottom_percent": {"O 2p": 68, "C 2p": 20, "H 1s": 1, "the rest": 11}, "shares_of_the_highest_filled_state_percent": {"O 2p": 70, "C 2p": 21, "H 1s": 6, "the rest": 3}, "shares_of_the_lowest_empty_state_percent": {"O 2p": 82, "C 2p": 3, "H 1s": 1, "the rest": 14}}, "structure": {"cell": {"a": 6.325, "b": 5.975, "c": 7.51, "beta": 91.71}, "sites": [["C", "2e", 0.0693, 0.25, 0.1973], ["C", "2e", 0.6951, 0.25, 0.4649], ["C", "2e", 0.7681, 0.25, 0.0089], ["C", "2e", 0.8349, 0.25, 0.1996], ["C", "4f", 0.2647, 0.5696, 0.6762], ["H", "2e", 0.5394, 0.25, 0.5221], ["H", "2e", 0.815, 0.25, 0.572], ["H", "4f", 0.1591, 0.0673, 0.6392], ["H", "4f", 0.409, 0.5056, 0.7406], ["O", "2e", 0.1347, 0.25, 0.023], ["O", "2e", 0.2018, 0.25, 0.3144], ["O", "2e", 0.5982, 0.25, 0.9356], ["O", "2e", 0.9456, 0.25, 0.9046]], "relaxed_in": "r²SCAN+rVV10", "starting_structure": "a measured one from the Crystallography Open Database"}, "ground_state": {"method": "r²SCAN+rVV10", "program": "our DFT code", "energy_above_hull_meV_per_atom": 415, "magnetic_order": "none"}, "notes_on_the_results": {"notes": ["The remaining notes are on the crystal's structure and ground state.", "Its volume ends 6% smaller than in the measured structure from which it began. The calculation leaves out thermal and zero-point expansion.", "Another structure of this formula, a measured one (COD 1515926) in space group P2_1, made of separate C₆H₆O₄ molecules whose atoms are bonded differently, lies 147 meV per atom below the crystal."]}, "run_times": {"this_property": ["Our DFT code, r²SCAN+rVV10 single point with density of states (32 atoms, 80 k-points, 720-point k-mesh for the density of states): 35 s on 16 vCPUs (AMD EPYC)."]}}